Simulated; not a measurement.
{"formula": "ZrO2", "space_group": "Pbca", "property": "Raman spectrum", "method": {"name": "harmonic modes at Γ, from force constants, Born charges and Raman tensors by perturbation theory in r²SCAN, with Placzek's formula for a powder's areas at 532 nm and 300 K, off resonance", "program": "The DFT code, with our own scripts for the modes, their symmetries and their areas", "known_error": "In our tests on 40 insulators, half of 110 measured Raman lines were met within 1.4%, and nine in ten within 7%; the line of largest area was the one that is measured strongest in 8 of 10 crystals (whose spectra we took from memory), and no efficiency was set against a measured one."}, "notes": ["Strongest means of largest area. Widths aren't calculated, and a narrow line may stand taller.", "Only a few kinds of bond are examined in naming a mode's motion, so it may also stretch others.", "The remaining notes are on the crystal's structure and ground state.", "The gap in r²SCAN is typically 20 to 30% too narrow, by our tests."], "values": {"lines_allowed_by_symmetry": 36, "strongest_line_cm-1": 335, "strongest_line_percent_of_area": 15, "strongest_line_efficiency_1e-9_per_cm_per_sr": 150, "total_efficiency_1e-9_per_cm_per_sr": 960, "lines": [{"frequency_cm-1": 136, "symmetry": "Ag", "area_percent_of_strongest": 18, "kinetic_energy_and_motion": "Zr 52%, O 48%"}, {"frequency_cm-1": 144, "symmetry": "B2g", "area_percent_of_strongest": 2, "kinetic_energy_and_motion": "Zr 84%, O 16%"}, {"frequency_cm-1": 168, "symmetry": "B3g", "area_percent_of_strongest": "<1", "kinetic_energy_and_motion": "Zr 98%"}, {"frequency_cm-1": 174, "symmetry": "B2g", "area_percent_of_strongest": 12, "kinetic_energy_and_motion": "Zr 85%, O 15%"}, {"frequency_cm-1": 178, "symmetry": "Ag", "area_percent_of_strongest": 15, "kinetic_energy_and_motion": "Zr 94%"}, {"frequency_cm-1": 188, "symmetry": "B1g", "area_percent_of_strongest": 2, "kinetic_energy_and_motion": "Zr 97%"}, {"frequency_cm-1": 202, "symmetry": "Ag", "area_percent_of_strongest": 51, "kinetic_energy_and_motion": "O 52%, Zr 48%"}, {"frequency_cm-1": 211, "symmetry": "B3g", "area_percent_of_strongest": 18, "kinetic_energy_and_motion": "Zr 95%"}, {"frequency_cm-1": 226, "symmetry": "B1g", "area_percent_of_strongest": 7, "kinetic_energy_and_motion": "Zr 84%, O 16%"}, {"frequency_cm-1": 254, "symmetry": "B2g", "area_percent_of_strongest": "<1", "kinetic_energy_and_motion": "O 74%, Zr 26%"}, {"frequency_cm-1": 256, "symmetry": "B1g", "area_percent_of_strongest": "<1", "kinetic_energy_and_motion": "Zr 78%, O 22%"}, {"frequency_cm-1": 286, "symmetry": "B3g", "area_percent_of_strongest": "<1", "kinetic_energy_and_motion": "Zr 60%, O 40%"}, {"frequency_cm-1": 296, "symmetry": "Ag", "area_percent_of_strongest": 44, "kinetic_energy_and_motion": "O 98%; stretches Zr–O"}, {"frequency_cm-1": 299, "symmetry": "B1g", "area_percent_of_strongest": 7, "kinetic_energy_and_motion": "O 91%"}, {"frequency_cm-1": 301, "symmetry": "B2g", "area_percent_of_strongest": 13, "kinetic_energy_and_motion": "O 86%; stretches Zr–O"}, {"frequency_cm-1": 307, "symmetry": "B3g", "area_percent_of_strongest": 11, "kinetic_energy_and_motion": "O 57%, Zr 43%"}, {"frequency_cm-1": 312, "symmetry": "B1g", "area_percent_of_strongest": 2, "kinetic_energy_and_motion": "O 84%, Zr 16%"}, {"frequency_cm-1": 335, "symmetry": "Ag", "area_percent_of_strongest": 100, "kinetic_energy_and_motion": "O 89%"}, {"frequency_cm-1": 341, "symmetry": "B2g", "area_percent_of_strongest": 2, "kinetic_energy_and_motion": "Zr 86%"}, {"frequency_cm-1": 354, "symmetry": "Ag", "area_percent_of_strongest": 26, "kinetic_energy_and_motion": "Zr 90%"}, {"frequency_cm-1": 398, "symmetry": "Ag", "area_percent_of_strongest": 61, "kinetic_energy_and_motion": "O 98%; stretches Zr–O"}, {"frequency_cm-1": 414, "symmetry": "B3g", "area_percent_of_strongest": 2, "kinetic_energy_and_motion": "O 99%"}, {"frequency_cm-1": 433, "symmetry": "B1g", "area_percent_of_strongest": 17, "kinetic_energy_and_motion": "O 99%; stretches Zr–O"}, {"frequency_cm-1": 438, "symmetry": "B3g", "area_percent_of_strongest": 20, "kinetic_energy_and_motion": "O 99%; stretches Zr–O"}, {"frequency_cm-1": 475, "symmetry": "B2g", "area_percent_of_strongest": 6, "kinetic_energy_and_motion": "O 98%"}, {"frequency_cm-1": 482, "symmetry": "B1g", "area_percent_of_strongest": 16, "kinetic_energy_and_motion": "O 96%"}, {"frequency_cm-1": 539, "symmetry": "B2g", "area_percent_of_strongest": 56, "kinetic_energy_and_motion": "O 98%; stretches Zr–O"}, {"frequency_cm-1": 540, "symmetry": "Ag", "area_percent_of_strongest": 11, "kinetic_energy_and_motion": "O 99%; stretches Zr–O"}, {"frequency_cm-1": 554, "symmetry": "B1g", "area_percent_of_strongest": 52, "kinetic_energy_and_motion": "O 99%; stretches Zr–O"}, {"frequency_cm-1": 556, "symmetry": "B3g", "area_percent_of_strongest": 3, "kinetic_energy_and_motion": "O 99%; stretches Zr–O"}, {"frequency_cm-1": 588, "symmetry": "Ag", "area_percent_of_strongest": 29, "kinetic_energy_and_motion": "O 99%; stretches Zr–O"}, {"frequency_cm-1": 594, "symmetry": "B2g", "area_percent_of_strongest": "<1", "kinetic_energy_and_motion": "O 100%; stretches Zr–O"}, {"frequency_cm-1": 628, "symmetry": "B3g", "area_percent_of_strongest": 46, "kinetic_energy_and_motion": "O 99%; stretches Zr–O"}, {"frequency_cm-1": 673, "symmetry": "B3g", "area_percent_of_strongest": "<1", "kinetic_energy_and_motion": "O 100%; stretches Zr–O"}, {"frequency_cm-1": 680, "symmetry": "B2g", "area_percent_of_strongest": 7, "kinetic_energy_and_motion": "O 100%; stretches Zr–O"}, {"frequency_cm-1": 786, "symmetry": "B1g", "area_percent_of_strongest": 3, "kinetic_energy_and_motion": "O 89%; stretches Zr–O"}], "optical_modes_by_where_symmetry_allows_them": {"Raman": "9Ag + 9B1g + 9B2g + 9B3g", "infrared": "8B1u + 8B2u + 8B3u", "neither Raman nor infrared": "9Au"}, "mean_electronic_permittivity": 5.08}, "measured": ["Measured on ZrO2 (phase not stated): electronic permittivity 4.8 (from refractive index squared).", "Measured on ZrO2 (phase not stated): electronic permittivity 4.8 (refractive index squared)."], "structure": {"cell": {"a": 5.099, "b": 10.092, "c": 5.27}, "sites": [["Zr", "8c", 0.247, 0.1156, 0.0342], ["O", "8c", 0.0021, 0.0222, 0.7388], ["O", "8c", 0.1277, 0.7104, 0.3742]], "relaxed_in": "r²SCAN", "starting_structure": "a calculated one from the Materials Project"}, "ground_state": {"method": "r²SCAN", "program": "dft", "energy_above_hull_meV_per_atom": 13, "magnetic_order": "none"}, "notes_on_the_results": {"notes": ["In the vibration at 335 cm⁻¹, with the largest move of an atom taken as 0.1 Å, the first-order changes of length include −0.07 to +0.09 Å for Zr–O (2.05 to 2.23 Å long, and changing most at 2.19).", "A separate calculation of its harmonic spectrum, by frozen waves, found no imaginary mode at its own wavevectors.", "The remaining notes are on the crystal's structure and ground state.", "The crystal lies 13 meV per atom above another structure of this formula, a measured one (COD 2300296) in space group P2_1/c."]}, "run_times": {"this_property": ["r²SCAN DFPT Γ-point phonons, permittivity and Born charges with their ground state (24 atoms, 48 k-points, further k-points of its own for the field's response): 71 s on 16 vCPUs (AMD EPYC).", "r²SCAN DFPT Raman tensors and χ⁽²⁾ with their ground state (24 atoms, 18 k-points, 32-point k-mesh for the density and further k-points of its own for the field's response): 67 s on 16 vCPUs (AMD EPYC).", "Together these used 37 vCPU-minutes."]}}